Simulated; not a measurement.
{"formula": "KAuSe", "space_group": "Cmcm", "property": "orbital make-up of the electronic states", "method": {"name": "r²SCAN+rVV10, with Löwdin's projections of the states", "program": "our DFT code", "known_error": "In our tests on 61 crystals, our DFT code and VASP agreed within 0.05 eV on a centre and 1 point on a share nine times in ten, but another choice of orbitals often changes a share by 10 to 60% of itself, and typically moves a centre by 0.1 eV, or by 0.3 for an early metal's d and 0.7 for a metal's p."}, "notes": ["Our DFT code projects the states on free atoms' orbitals, made orthogonal by Löwdin's method, and our own script averages over energy, so counts and shares are approximate.", "A shell's centre is the mean energy of the middle 80% of its filled states, over all its element's atoms, and its marks are the means around their 10% and 90% points. Its count includes its share of the bonds, so a formally empty shell has one too.", "Energies are from the valence-band top, and states are counted down to −12 eV, or −17 for K 3p and Se 4p. A shell may have gaps between its marks, so its centre is a mean and needn't be a level. Weight in a distant band can pull a mark far out, and the centre too.", "The shares of the highest filled and the lowest empty state are means over any states that are degenerate with them. Those within 0.3 eV can differ, since a flatter band nearby can outweigh that state.", "These states are calculated without spin–orbit coupling, which would split Au 5d and Se 4p.", "The remaining notes are on the crystal's structure and ground state.", "The gap in r²SCAN+rVV10 is typically 20 to 30% too narrow, by our tests.", "With spin–orbit coupling a gap in r²SCAN+rVV10 is usually too narrow, so it needn't be nearer the real one than the gap without."], "caution": "Some of these results are doubtful; see the notes after them.", "structure": {"cell": {"a": 6.413, "b": 8.099, "c": 6.593}, "sites": [["K", "4c", 0, 0.3641, 0.25], ["Au", "4a", 0, 0, 0], ["Se", "4c", 0, 0.7785, 0.25]], "relaxed_in": "r²SCAN+rVV10", "starting_structure": "a measured one from the Crystallography Open Database"}, "values": {"filled_shells": {"K 3p": {"electrons_per_atom": 6.0, "centre_eV": -13.84, "lower_mark_eV": -14.0, "upper_mark_eV": -13.6}, "Au 5d": {"electrons_per_atom": 9.6, "centre_eV": -3.36, "lower_mark_eV": -4.8, "upper_mark_eV": -2.0}, "Se 4p": {"electrons_per_atom": 4.9, "centre_eV": -2.42, "lower_mark_eV": -5.3, "upper_mark_eV": -0.6}}, "shares_within_0.3_eV_of_the_valence_band_top_percent": {"Se 4p": 74, "Au 5d": 22, "the rest": 4}, "shares_within_0.3_eV_of_the_conduction_band_bottom_percent": {"Se 4p": 15, "Au 5d": 9, "the rest": 76}, "shares_of_the_highest_filled_state_percent": {"Se 4p": 79, "Au 5d": 19, "the rest": 1}, "shares_of_the_lowest_empty_state_percent": {"Se 4p": 8, "Au 5d": 8, "the rest": 84}}, "ground_state": {"method": "r²SCAN+rVV10", "program": "our DFT code", "energy_above_hull_meV_per_atom": 0, "magnetic_order": "none"}, "notes_on_the_results": {"notes": ["The highest energy at which K 3p holds most of the states is −13.73 eV, and the next band begins 0.40 eV above that.", "The rest of the states lies in shells that aren't named, such as most elements' outer s, or in no orbital, as between the atoms. At the conduction-band bottom it is so large that the named shells are a poor description. Most metals' empty p shells aren't projected on, so their neighbours' counts and shares take in part of that weight."]}, "run_times": {"this_property": ["Our DFT code, r²SCAN+rVV10 single point with density of states (6 atoms, 100 k-points, 1,089-point k-mesh for the density of states): 13 s on 16 vCPUs (AMD EPYC)."]}}